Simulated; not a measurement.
{"formula": "Sc6AuIn5", "space_group": "Cmmm", "property": "magnetic ordering temperature, exchange couplings and magnons", "method": {"name": "r²SCAN linear response, with a classical Monte Carlo", "program": "The DFT code and UppASD 6.0.2"}, "notes": ["The spins are turned slightly, with all the electrons free to relax, and the energy is mapped on E = −Σ J e·e over pairs of unit vectors, so a positive J favours parallel spins.", "The Curie–Weiss temperature is much rougher than an ordering temperature, and can have the wrong sign where couplings compete.", "A coupling's neighbours are the number of such pairs that an atom of its first site has, on average.", "An element's sites are numbered as they come in the structure.", "The values leave out spin–orbit coupling."], "caution": "Some of these results are doubtful; see the notes after them.", "structure": {"cell": {"a": 4.514, "b": 13.56, "c": 8.503}, "sites": [["Sc", "4k", 0, 0, 0.2414], ["Sc", "8n", 0, 0.3354, 0.2457], ["Au", "2b", 0.5, 0, 0], ["In", "2c", 0.5, 0, 0.5], ["In", "4i", 0, 0.1653, 0], ["In", "4j", 0, 0.1666, 0.5]], "relaxed_in": "r²SCAN", "starting_structure": "a calculated one from the Alexandria database"}, "values": {"neel_temperature_K": 134, "mean_field_temperature_K": 195, "curie_weiss_temperature_K": 151, "model_keeps_the_order": true, "magnon_bandwidth_meV": 488, "fastest_magnon_speed_km_per_s": null, "slowest_magnon_speed_km_per_s": null, "mean_spins_with_what_they_induce_μB": {"Sc1": 0.4, "Sc2": 0.38}, "chief_couplings": [{"pair": "Sc1–Sc2", "distance_Å": 3.17, "neighbours": 4, "spins": "parallel", "J_meV": 10.8}, {"pair": "Sc1–Sc2", "distance_Å": 5.22, "neighbours": 4, "spins": "opposed", "J_meV": -1.1}, {"pair": "Sc1–Sc2", "distance_Å": 5.39, "neighbours": 4, "spins": "opposed", "J_meV": -1.5}, {"pair": "Sc2–Sc2", "distance_Å": 3.23, "neighbours": 2, "spins": "parallel", "J_meV": 10.1}, {"pair": "Sc2–Sc2", "distance_Å": 4.18, "neighbours": 1, "spins": "opposed", "J_meV": 2.4}, {"pair": "Sc2–Sc2", "distance_Å": 4.32, "neighbours": 1, "spins": "opposed", "J_meV": 1.3}, {"pair": "Sc2–Sc2", "distance_Å": 4.51, "neighbours": 2, "spins": "parallel", "J_meV": -1.2}, {"pair": "Sc1–Sc1", "distance_Å": 4.11, "neighbours": 1, "spins": "opposed", "J_meV": 1.1}]}, "ground_state": {"method": "r²SCAN", "program": "dft", "energy_above_hull_meV_per_atom": 33, "magnetic_order": "antiferromagnetic", "kind_of_order_is_decided_in_this_method": false}, "notes_on_the_results": {"notes": ["In this calculation it is a metal.", "All of one atom's couplings add up to: Sc1 +52.5, Sc2 +49.4 meV. In such a sum each counts as positive where it favours this order. The model fades them out between 12 and 24 Å, and each sum is of the faded ones, though the chief couplings are given whole. In the model, parallel spins lie 5.7 meV per spin above this order, with the structure held.", "In the model this order is stable against every small turn, so no spiral, canting or other order lies lower.", "Moments this small change their size as they turn, which the model leaves out, so the temperatures may be wrong by a factor of two or more.", "The magnons are from linear spin-wave theory without anisotropy. The higher magnons would be broadened by the electrons' spin flips. The model holds these small moments at a fixed size, so its magnons may be far off.", "The response is on a k-mesh of 400 points, with a smearing of 0.1 eV.", "A metal's distant couplings converge slowly. In our test on 142 metals of up to 16 atoms, by the force theorem, a k-mesh 1.5 times as fine, with the couplings faded out by 36 Å, changed the mean-field temperature by a median 1%. It changed those stiffnesses and magnon speeds that we would give as values by a median 3%, and one in ten by over 14%, and it reversed the order's stability against small turns in 9 of the metals.", "With all its spins parallel, the crystal lies 2.6 meV per spin above this order in r²SCAN, which is far less than in the model. The long magnons' speed rests on that energy, so the model's, 14 to 31 km/s, isn't given as a value.", "The remaining notes are on the crystal's structure and ground state.", "The magnetic order is undecided, since the lowest states are too close to rank with confidence. DFT often gives a metal weak moments that the real one lacks, so this one's may not be real."]}, "run_times": {"this_property": ["r²SCAN single point (12 atoms, 72 k-points, spin-polarised, light settings): 26 s on 4 vCPUs (AMD EPYC).", "r²SCAN single point with exchange couplings (12 atoms, 400 k-points, spin-polarised): 21 min on 16 vCPUs (Intel Xeon).", "UppASD, classical Heisenberg Monte Carlo temperature scan with the model's ground state and spin waves (6 spins and 4,014 couplings per cell, supercells of some thousands of spins): 6.3 min on 4 vCPUs (Intel Xeon).", "Together these used 6.1 vCPU-hours."]}}